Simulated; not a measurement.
{"formula": "K2NaAlP2", "space_group": "Ibam", "property": "Bader charges", "method": {"name": "r²SCAN+rVV10, with Bader's analysis of the density", "program": "our DFT code", "known_error": "In our tests on over 100 crystals, our DFT code's and VASP's mean charges of an element differed by 0.01 e in the median, and by about 0.3 e at most, in perchlorates, where our DFT code's match a calculation with all the electrons."}, "notes": ["A Bader charge is not an oxidation state: in a salt it's usually smaller, and in an alloy it also counts how the atoms share the space.", "Our own script averages the atoms' charges, and gives any maximum of the density on a bond between two like atoms of a non-metal or metalloid to those atoms.", "The remaining notes are on the crystal's structure and ground state.", "The gap in r²SCAN+rVV10 is typically 20 to 30% too narrow, by our tests."], "structure": {"cell": {"a": 6.558, "b": 14.485, "c": 6.253}, "sites": [["K", "8j", 0.2361, 0.1764, 0], ["Na", "4a", 0, 0, 0.25], ["Al", "4b", 0.5, 0, 0.25], ["P", "8j", 0.1989, 0.4079, 0]], "relaxed_in": "r²SCAN+rVV10", "starting_structure": "a calculated one from the Materials Project"}, "values": {"mean_charges_e": {"K": 0.75, "Na": 0.79, "Al": 2.09, "P": -2.19}, "mean_basin_volumes_Å3": {"K": 23.1, "Na": 9.5, "Al": 6.8, "P": 43.0}}, "ground_state": {"method": "r²SCAN+rVV10", "program": "our DFT code", "energy_above_hull_meV_per_atom": 0, "magnetic_order": "none"}, "run_times": {"this_property": ["Our DFT code, r²SCAN+rVV10 single point with Bader charges (12 atoms, 128 k-points): 22 s on 4 vCPUs (AMD EPYC)."]}}